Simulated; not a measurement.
{"formula": "Sr4Bi2S", "space_group": "I4/mmm", "property": "orbital make-up of the electronic states", "method": {"name": "r²SCAN+rVV10, with Löwdin's projections of the states", "program": "our DFT code", "known_error": "In our tests on 61 crystals, our DFT code and VASP agreed within 0.05 eV on a centre and 1 point on a share nine times in ten, but another choice of orbitals often changes a share by 10 to 60% of itself, and typically moves a centre by 0.1 eV, or by 0.3 for an early metal's d and 0.7 for a metal's p."}, "notes": ["Our DFT code projects the states on free atoms' orbitals, made orthogonal by Löwdin's method, and our own script averages over energy, so counts and shares are approximate.", "A shell's centre is the mean energy of the middle 80% of its filled states, over all its element's atoms, and its marks are the means around their 10% and 90% points. Its count includes its share of the bonds, so a formally empty shell has one too.", "Energies are from the valence-band top, and states are counted down to −17 eV. A shell may have gaps between its marks, so its centre is a mean and needn't be a level. Weight in a distant band can pull a mark far out, and the centre too.", "The shares of the highest filled and the lowest empty state are means over any states that are degenerate with them. Those within 0.3 eV can differ, since a flatter band nearby can outweigh that state.", "The empty d shell of Sr is projected on for the shares, and not for the counts.", "The d shell of Sr is wide enough to take in part of the neighbours' states, so its weight in the filled states can be too high.", "These states are calculated without spin–orbit coupling, which would split Bi 6p, and could mix or swap the make-up of the band edges.", "The remaining notes are on the crystal's structure and ground state.", "The ground state's two gaps alone don't show whether spin–orbit coupling has inverted the bands.", "Without spin–orbit coupling, the gap in r²SCAN+rVV10 of a compound of Pb, Bi or Po can be far wider than the real one, as it is in PbTe and Bi₂Te₃.", "With spin–orbit coupling a gap in r²SCAN+rVV10 is usually too narrow, unless the bands are inverted, so it needn't be nearer the real one than the gap without."], "caution": "Some of these results are doubtful; see the notes after them.", "structure": {"cell": {"a": 5.476, "c": 17.468}, "sites": [["Sr", "4c", 0, 0.5, 0], ["Sr", "4e", 0, 0, 0.1757], ["Bi", "4e", 0, 0, 0.3661], ["S", "2a", 0, 0, 0]], "relaxed_in": "r²SCAN+rVV10", "starting_structure": "a calculated one from the Open Quantum Materials Database"}, "values": {"filled_shells": {"Bi 6s": {"electrons_per_atom": 1.8, "centre_eV": -9.73, "lower_mark_eV": -9.8, "upper_mark_eV": -9.7}, "Bi 6p": {"electrons_per_atom": 4.9, "centre_eV": -1.18, "lower_mark_eV": -1.9, "upper_mark_eV": -0.5}, "S 3p": {"electrons_per_atom": 5.4, "centre_eV": -3.82, "lower_mark_eV": -4.4, "upper_mark_eV": -2.8}}, "shares_within_0.3_eV_of_the_valence_band_top_percent": {"Bi 6p": 78, "Sr 4d": 14, "S 3p": 4, "Bi 6s": 1, "the rest": 4}, "shares_within_0.3_eV_of_the_conduction_band_bottom_percent": {"Sr 4d": 26, "Bi 6s": 17, "Bi 6p": 8, "the rest": 47}, "shares_of_the_highest_filled_state_percent": {"Bi 6p": 81, "Sr 4d": 11, "S 3p": 5, "Bi 6s": 1, "the rest": 2}, "shares_of_the_lowest_empty_state_percent": {"Bi 6s": 24, "Sr 4d": 12, "Bi 6p": 2, "the rest": 62}}, "ground_state": {"method": "r²SCAN+rVV10", "program": "our DFT code", "energy_above_hull_meV_per_atom": 77, "magnetic_order": "none"}, "notes_on_the_results": {"notes": ["The rest of the states lies in shells that aren't named, such as most elements' outer s, or in no orbital, as between the atoms. At the conduction-band bottom it is so large that the named shells are a poor description. Most metals' empty p shells aren't projected on, so their neighbours' counts and shares take in part of that weight."]}, "run_times": {"this_property": ["Our DFT code, r²SCAN+rVV10 single point with density of states, 2 runs (7 atoms, 6×6×6 k-mesh, 11×11×11 k-mesh for the density of states): 16 to 18 s each on 16 vCPUs (AMD EPYC).", "Of these, the runs added for the analysis of the shells (methods run: r²SCAN+rVV10) used 4.3 vCPU-minutes.", "Of these, the runs added for the analysis of the band edges (methods run: r²SCAN+rVV10) used 4.8 vCPU-minutes.", "A calculation may also rest on runs that weren't added for it."]}}